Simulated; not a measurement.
{"formula": "CaZnF4", "space_group": "I4_1/a", "property": "point defect", "of": {"defect": "F vacancy"}, "method": {"name": "DD-RSH-CAM supercell at one k-point, with the atoms held where r²SCAN left them after a search in PBEsol, and corrected for its size", "program": "VASP 6.6.1, with our DFT code for the band gap and the permittivities, and pydefect 0.10.1 for the correction", "known_error": "Seven anion vacancies' levels were 0.2 eV from measured ones on average."}, "notes": ["Charges from +1 to −1 were calculated, in a supercell of 60 atoms whose images lie 10.0 Å apart. There, at one mean-value k-point, away from Γ, VASP relaxed seven defect structures with PBEsol, and then, with r²SCAN, the best at each charge that the defect held. A relaxation stops, often at its first step in the second functional, once it is predicted to gain under 4 meV more in the first or 8 meV in the second, and that gain is counted. One that runs out of steps may have up to 50 meV left. The size correction (after Kumagai and Oba) uses a static permittivity of 10.9 to 13.0 by axis.", "Only the nearest neighbours are listed, so longer bonds may be left out.", "In our tests on seven alkali halides, DD-RSH-CAM's gap was within 0.45 eV of the measured one in five, and 0.8 and 1.3 eV too wide in the two fluorides. So this gap may be too wide, and levels may lie nearer one edge or both than is given.", "The remaining notes are on the crystal's structure and ground state.", "The gap of a halide in r²SCAN is typically 25 to 35% too narrow, by our tests."], "caution": "Some of these results are doubtful; see the notes after them.", "values": {"host_band_gap_eV": 11.87, "stable_charges": [1, -1], "transition_levels": [{"charges": "+1/-1", "above_valence_band_eV": 9.15, "below_conduction_band_eV": 2.72}]}, "structure": {"origin_choice": 2, "cell": {"a": 5.256, "c": 10.988}, "sites": [["Ca", "4a", 0, 0.25, 0.125], ["Zn", "4b", 0, 0.25, 0.625], ["F", "16f", 0.1795, 0.0095, 0.2857]], "relaxed_in": "r²SCAN", "starting_structure": "a measured one from the Crystallography Open Database"}, "ground_state": {"method": "r²SCAN", "program": "our DFT code", "energy_above_hull_meV_per_atom": 13, "magnetic_order": "none"}, "notes_on_the_results": {"notes": ["VASP then ran DD-RSH-CAM on three of the defect's structures and on the perfect cell, with the atoms held. Those are the states that were stable in r²SCAN or might become so, and the hybrid hasn't tested any other charge. The valence-band top is the perfect cell's highest level, moved by r²SCAN's step from its k-point to the true top, and the gap of 11.9 eV is DD-RSH-CAM's by our DFT code. DD-RSH-CAM's share of exact exchange falls from 100% at short range to 44% at long range, which is the inverse of the crystal's electronic permittivity, and is half way between at 0.3 Å.", "As the Fermi level rises through the gap, the defect's charge goes from +1 to −1. (+1/−1) lies 9.15 eV above the valence-band top and 2.72 eV below the conduction-band bottom. It takes more than one electron at once (negative U), and there the charge 0 lies 0.25 eV higher.", "Counting from the valence-band top, the study from r²SCAN's energies, in HSE06's gap of 7.8 eV, has (+1/−1) at 5.79 eV. That puts (+1/−1) 1.97 eV below HSE06's conduction-band bottom.", "At a charge of +1, its nearest Zn (at first 1.93 Å away) moves about 0.6 Å outwards, and its nearest Ca (at first 2.32 Å away) moves about 0.15 Å outwards. At a charge of −1, one Zn atom nearby moves 1.3 Å towards the site, and then has 3 F at 1.99 Å and 1 Zn at 2.35 Å.", "At a charge of −1, DD-RSH-CAM leaves a force of 0.8 eV/Å, net of any in the perfect cell, on an atom, so that state might gain up to some tenths of an eV by relaxing.", "The remaining notes are on the crystal's structure and ground state.", "Learned potentials relaxed some other structures of this formula and put them higher, and DFT didn't calculate them, so one may still be lower."]}, "run_times": {"this_property": ["Our DFT code, r²SCAN DFPT permittivity and Born charges with their ground state (12 atoms, 75 k-points, further k-points of its own for the field's response): 8 s on 16 vCPUs (AMD EPYC).", "Our DFT code, RPA@r²SCAN dielectric matrix at one q-point with its ground state (12 atoms, 9 k-points, 633 empty bands, 150 eV screening cutoff): 13 s on 16 vCPUs (AMD EPYC).", "Our DFT code, DD-RSH-CAM single point (12 atoms, 32 k-points): 18 s on 16 vCPUs (AMD EPYC).", "Our DFT code, r²SCAN single point (12 atoms, 75 k-points): 7 s on 4 vCPUs (AMD EPYC).", "Our DFT code, HSE06 single point (12 atoms, 32 k-points): 13 s on 16 vCPUs (AMD EPYC).", "Our DFT code, r²SCAN single point with band energies (12 atoms, 128 k-points, bands at 4 k-points): 6 s on 4 vCPUs (AMD EPYC).", "Our DFT code, r²SCAN DFPT Γ-point phonons, permittivity and Born charges with their ground state (12 atoms, 75 k-points, further k-points of its own for the field's response): 14 s on 16 vCPUs (AMD EPYC).", "pydefect, finite-size charge corrections, 8 runs: 2 to 4 s each on 4 vCPUs, summing to 22 s.", "Its runs, timed or not, include those on the perfect crystal, and the semilocal search for the defect's structures."]}}